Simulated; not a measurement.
{"fragment": "CH2C(C)O", "formula": "C3H2O", "face": "Ru(10-15)", "about": "Part of a network of reactions for the thermal atomic layer deposition of Ru on itself. The slab was cut from the crystal at rev-vdW-DF2's lattice (a = 2.711, c = 4.276 Å), and is 7.2 Å thick, with its lowest 50% of atoms held. It has narrow (0001) terraces, between steps of both close-packed sorts. In rev-vdW-DF2's tests of this slab with Cl, CO and an adatom, a finer k-mesh than the energies' moved an energy of adsorption by up to 0.01 eV (0.6%), a wider cell (where the site was the same) by 0.01 eV (0.6%), and more held layers by 0.13 eV (7.0%), where the percentages are of those energies' mean size.", "method": "Plane-wave PAW DFT. rev-vdW-DF2 made the structures and vibrations, from starts that learned potentials proposed, and r²SCAN+rVV10, optB88-vdW and RPBE are single points on those structures. optB88-vdW is close kin to rev-vdW-DF2, so their agreement shows little, and RPBE has no dispersion, so it binds large fragments too weakly. A star marks what is adsorbed. Each fragment is alone in its cell on a clean face, where a film that grows is crowded and rough. Energies are electronic, with no zero-point energy unless they say so. The slab is Ru80, with its lowest 40 atoms held, in a cell of 1.35 nm² by 22.5 Å, with a dipole correction. Its k-mesh is 2×2 shifted for structures and 3×3 for energies, which are extrapolated from a Gaussian smearing of 0.2 eV. Each energy had a search for lower electronic states. rev-vdW-DF2's also tested for a magnet, and the other methods have spin only where it found one. Free molecules and solids were relaxed in rev-vdW-DF2 too, in cells and meshes of their own, and each method has one cutoff for them and the slab. Atoms count as bonded within 1.22 times the sum of their covalent radii plus 0.1 Å, and hollows of different stacking aren't told apart. Wavenumbers are with the slab held still, so by the reduced mass the stretch of a bond to one of its atoms is too low, by up to about half where that atom is much the lighter.", "search": "The learned potential PET-MAD relaxed 112 starts, which were made by docking it at random sites. It then tried 64 changes to the lowest. Another learned potential relaxed 144 more starts. DFT relaxed 2 of the proposed structures.", "known_errors": ["Against 9 binding energies of H, O and small molecules on Ru, Rh and Ir, derived from measurements, the mean absolute error was 0.33 eV (29% of the mean size) in rev-vdW-DF2, 0.49 (43%) in r²SCAN+rVV10, 0.33 (29%) in optB88-vdW and 0.29 (25%) in RPBE. In rev-vdW-DF2, all of them were too strong. RPBE's error is mostly that of NH₃ and two alkanes, which it binds too weakly or not at all. In rev-vdW-DF2, 7 differences between them of over 0.2 eV (0.61 on average) were 25% off, and 100% had the right sign. So rev-vdW-DF2 missed our pass mark (0.2 eV and 25%, with differences under 50% off and 85% right in sign). Trends between faces are barely tested. No measured case had a halogen, a precursor or a large ligand, or was on Mo or a compound.", "A random 75 early fragments were searched again, about three times as hard and from another seed. In rev-vdW-DF2 that found a state over 0.1 eV lower (3% of a mean formation energy) in 6 of them, by at most 0.8 eV. The larger ones among them had had about 50 to 65 starts on PET-MAD, where later ones have 112."], "first_starts_that_became_something_else_on_PET-MAD": {"cyclo[C(O)CCH2]*": 2, "CH2CCO*": 2, "CH2CC* + O*": 1, "CCH2CO*": 1}, "formation_energy_eV": {"reaction": "3 CH4(g) + H2O(g) → CH2C(C)O* + 6 H2(g)", "rev-vdW-DF2": 1.95, "r²SCAN+rVV10": 2.19, "optB88-vdW": 2.0, "RPBE": 3.37, "range": "1.42 eV, 60% of their mean size (0.24 eV without RPBE)", "signs": "agree"}, "in_rev-vdW-DF2": {"bonded": "C to 3 Ru; C to 2 Ru; C to 1 Ru; O to 1 Ru", "bonds_to_the_slab_Å": {"C1–Ru(s)": [2.03, 2.04, 2.05], "C2–Ru(s)": [2.44, 2.5], "C3–Ru(s)": [2.17], "O6–Ru(s)": [1.99]}, "own_bonds_Å": {"C1–C2": 1.47, "C2–C3": 1.44, "C3–H4": 1.09, "C3–H5": 1.1, "C2–O6": 1.34}, "bader_charge_e": -1.02, "bader_charges_e": {"C1": -0.51, "C2": 0.56, "C3": -0.17, "H4": 0.05, "H5": 0.06, "O6": -1.0}, "work_function_eV": {"clean": 4.87, "with_it": 4.91}, "d_band_centre_of_the_bonded_atoms_when_clean_eV": -1.45, "largest_move_of_a_slab_atom_Å": 0.13, "wavenumbers_cm-1": "143 220 272 347 391 419 514 579 617 678 874 903 953 1185 1234 1388 2998 3086", "poses_and_their_eV_above_it_on_the_structures_mesh": [["C to 3 Ru; C to 2 Ru; C to 1 Ru; O to 1 Ru", 0.0], ["C to 3 Ru; C to 1 Ru; O to 1 Ru", 0.48]], "structure_Å": "C1 0.00 0.00 -0.05; C2 0.93 0.16 1.08; C3 1.20 1.44 1.67; H4 0.38 2.17 1.67; H5 1.83 1.43 2.57; O6 1.59 -0.93 1.52; Ru(s) 0.48 -1.37 -1.49; Ru(s) 0.17 1.43 -1.51; Ru(s) -1.94 -0.21 -0.63; Ru(s) 2.75 -1.08 -0.10; Ru(s) 2.44 1.67 -0.09"}, "run_times": ["a search for a fragment's poses with the learned potential PET-MAD (86 atoms): 488 s on 16 vCPUs (AMD EPYC).", "relaxations with a learned potential, and not DFT (86 atoms): 28 s on one shared H100.", "rev-vdW-DF2 relaxation of a slab, 3 runs (80 to 86 atoms): 45 to 101 s each on 16 vCPUs (AMD EPYC).", "rev-vdW-DF2 single point on a slab, with a search for lower electronic states, 3 runs (80 to 86 atoms): 29 to 700 s each on 16 vCPUs (AMD EPYC, Intel Xeon).", "r²SCAN+rVV10 single point on a slab, with a search for lower electronic states, 2 runs (80 to 86 atoms): 156 to 259 s each on 16 vCPUs (AMD EPYC).", "optB88-vdW single point on a slab, with a search for lower electronic states, 2 runs (80 to 86 atoms): 54 to 67 s each on 16 vCPUs (AMD EPYC).", "RPBE single point on a slab, with a search for lower electronic states, 2 runs (80 to 86 atoms): 37 to 56 s each on 16 vCPUs (AMD EPYC).", "rev-vdW-DF2 force constants of an adsorbate by finite differences in the DFT code (86 atoms): 786 s on 16 vCPUs (AMD EPYC)."]}